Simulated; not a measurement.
{"formula": "Ta3Te2Se4", "space_group": "P-6m2", "property": "orbital make-up of the electronic states", "method": {"name": "r²SCAN+rVV10, with Löwdin's projections of the states", "program": "our DFT code", "known_error": "In our tests on 61 crystals, our DFT code and VASP agreed within 0.05 eV on a centre and 1 point on a share nine times in ten, but another choice of orbitals often changes a share by 10 to 60% of itself, and typically moves a centre by 0.1 eV, or by 0.3 for an early metal's d and 0.7 for a metal's p."}, "notes": ["Our DFT code projects the states on free atoms' orbitals, made orthogonal by Löwdin's method, and our own script averages over energy, so counts and shares are approximate.", "A shell's centre is the mean energy of the middle 80% of its filled states, over all its element's atoms, and its marks are the means around their 10% and 90% points. Its count includes its share of the bonds, so a formally empty shell has one too.", "Energies are from the Fermi level, and states are counted down to −17 eV. A shell may have gaps between its marks, so its centre is a mean and needn't be a level. Weight in a distant band can pull a mark far out, and the centre too.", "Densities of states are of both spins, and are converged to about 5%, except beside narrow peaks and in dips. Those at the Fermi level are averaged over about 0.1 eV, so beside a steep edge they take in its tail.", "The rest of the states lies in shells that aren't named, such as most elements' outer s, or in no orbital, as between the atoms. Most metals' empty p shells aren't projected on, so their neighbours' counts and shares take in part of that weight.", "These states are calculated without spin–orbit coupling, which would split Se 4p, Ta 5d and Te 5p.", "The remaining notes are on the crystal's structure and ground state.", "The magnetic orders were compared without spin–orbit coupling, which is strong on Ta, and can change which is lowest.", "r²SCAN+rVV10 can give a metal moments that are too large, or that the real one lacks, and can choose the wrong order."], "caution": "The crystal's structure or ground state is in some doubt; see the notes after the results.", "values": {"filled_shells": {"Ta 5d": {"electrons_per_atom": 3.9, "centre_eV": -2.77, "lower_mark_eV": null, "upper_mark_eV": -0.4}, "Te 5s": {"electrons_per_atom": 1.8, "centre_eV": -11.05, "lower_mark_eV": -12.3, "upper_mark_eV": -6.3}, "Te 5p": {"electrons_per_atom": 4.1, "centre_eV": -2.81, "lower_mark_eV": -5.2, "upper_mark_eV": -0.7}, "Se 4p": {"electrons_per_atom": 4.4, "centre_eV": -3.21, "lower_mark_eV": -5.3, "upper_mark_eV": -1.4}}, "states_at_the_fermi_level_per_eV_per_atom": 0.47, "mean_states_per_eV_per_atom_in_ranges_from_the_fermi_level": {"−1.5 to 0 eV": 0.56, "−0.3 to 0 eV": 0.56, "0 to 0.3 eV": 0.5, "0 to 1.5 eV": 0.22}, "shares_at_the_fermi_level_percent": {"Ta 5d": 69, "Te 5p": 13, "Se 4p": 11, "the rest": 6}, "states_at_the_fermi_level_per_eV_per_atom_of_its_element": {"Ta 5d": 0.98, "Te 5s": 0.007, "Te 5p": 0.28, "Se 4p": 0.12}}, "structure": {"cell": {"a": 3.521, "c": 20.684}, "sites": [["Ta", "1a", 0, 0, 0], ["Ta", "2h", "1/3", "2/3", 0.3305], ["Te", "2h", "1/3", "2/3", 0.091], ["Se", "2g", 0, 0, 0.2509], ["Se", "2g", 0, 0, 0.41]], "relaxed_in": "r²SCAN+rVV10", "starting_structure": "a calculated one from the Alexandria database"}, "ground_state": {"method": "r²SCAN+rVV10", "program": "our DFT code", "energy_above_hull_meV_per_atom": 45, "magnetic_order": "ferromagnetic", "kind_of_order_is_decided_in_this_method": false}, "notes_on_the_results": {"notes": ["Part of Ta 5d lies far down, among the s bands, which pull its lower mark down to −8.0 eV, so that isn't given as a value.", "Within 1.5 eV of the Fermi level the density of states, per eV and atom and averaged over about 0.1 eV, is highest (1.03) at the lower end of that range. Within 1.5 eV of the Fermi level it is lowest (0.017) at +1.35 eV.", "The remaining notes are on the crystal's structure and ground state.", "The crystal lies 45 meV per atom above another structure of this formula, one from our own calculations in space group C2/m.", "The magnetic order is undecided, since the lowest states are too close to rank with confidence.", "Spin–orbit coupling takes the ground state's density of states at the Fermi level from 0.47 to 0.66 per eV per atom. So large a change may come from a sharp peak, and is then unreliable."]}, "run_times": {"this_property": ["Our DFT code, r²SCAN+rVV10 single point with density of states (9 atoms, 432 k-points, 1,764-point k-mesh for the density of states, spin-polarised): 76 s on 16 vCPUs (AMD EPYC)."]}}